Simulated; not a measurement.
{"formula": "Zr6IrSn", "space_group": "Pm-3", "property": "Mössbauer parameters", "of": {"nucleus": "193Ir"}, "method": {"name": "r²SCAN", "program": "dft", "known_error": "In our tests its isomer shifts missed 7 measured ones by 0.12 mm/s on average, of a range of 2.5, but none was in an alloy."}, "notes": ["The parameters are for atoms at rest. They are calculated with harder PAW data than usual. Velocities are for the γ ray of 73 keV.", "The hyperfine field rests on the calculated magnetic order, leaves out its orbital and dipolar parts, which can be as large, and isn't given as a value. It has hardly been tested at this nucleus, and may be several times off.", "The isomer shift is against Ir metal, from the density at the nucleus by a straight line that is fitted to the measured shifts of 7 sites. So few sites make the known error itself unsure, and five of them are complex ions, which we calculated in salts of our own choice.", "The values leave out spin–orbit coupling."], "caution": "The crystal's structure or ground state is in some doubt; see the notes after the results.", "values": {"sites": {"Ir": {"isomer_shift_mm_per_s": 1.1, "quadrupole_splitting_mm_per_s": 0, "contact_hyperfine_field_T": null}}}, "structure": {"cell": {"a": 5.512}, "sites": [["Zr", "6f", 0.2393, 0, 0.5], ["Ir", "1a", 0, 0, 0], ["Sn", "1b", 0.5, 0.5, 0.5]], "relaxed_in": "r²SCAN", "starting_structure": "a calculated one from the Alexandria database"}, "ground_state": {"method": "r²SCAN", "program": "dft", "energy_above_hull_meV_per_atom": 74, "magnetic_order": "ferromagnetic", "kind_of_order_is_decided_in_this_method": false}, "notes_on_the_results": {"notes": ["At Ir the calculation gives a contact hyperfine field of −10.4 T, counted as positive along the crystal's net spin moment.", "By Löwdin's projections, Ir's d orbitals hold 7.94 electrons. These counts move charge from anions to cations, so they compare only between sites with like neighbours, and to about 0.03 electron.", "The remaining notes are on the crystal's structure and ground state.", "The magnetic order is undecided, since the lowest states are too close to rank with confidence. DFT often gives a metal weak moments that the real one lacks, so this one's may not be real."]}, "run_times": {"this_property": ["r²SCAN single point with electric field gradients, 2 runs (8 atoms, spin-polarised, 800 eV cutoff): 52 s (1,024 k-points) and 2.1 min (2,662 k-points) on 16 vCPUs (AMD EPYC).", "r²SCAN single point (8 atoms, 9×9×9 k-mesh, spin-polarised): 55 s on 4 vCPUs (Intel Xeon).", "Together these used 51 vCPU-minutes."]}}